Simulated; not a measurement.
{"formula": "Ag2HgSnSeS3", "space_group": "Cm", "property": "surface energy and band edges", "of": {"face": "(0 1 0)", "termination": "S, with Ag at 0.11 Å beneath it as cut"}, "method": {"name": "r²SCAN+rVV10 on a slab", "program": "dft"}, "notes": ["The cut parts a slightly buckled plane of atoms, and a face that ends in the whole plane can have very different values.", "The cut breaks 4.0 Ag–S (2.50 Å), 4.0 Ag–Se (2.69 Å) and 4.0 Hg–S (2.58 Å) bonds per nm², for the two new faces together.", "The slab is bare and stoichiometric. A learned potential (PET-OMat) chose its cut and starting positions, from which r²SCAN+rVV10 relaxed it.", "The values leave out spin–orbit coupling.", "The remaining notes are on the crystal's structure and ground state.", "r²SCAN+rVV10 puts Cu's and Ag's filled d levels too high, so such a compound's gap is typically 0.6 to 1.1 eV too narrow, and can close."], "caution": "Some of these results are doubtful; see the notes after them.", "values": {"surface_energy_J_per_m2": null, "ionisation_energy_eV": null, "electron_affinity_eV": null}, "structure": {"cell": {"a": 8.248, "b": 8.095, "c": 7.247, "beta": 124.25}, "sites": [["Ag", "4b", 0, 0.2255, 0], ["Hg", "2a", 0.467, 0, 0.4842], ["Sn", "2a", 0.9743, 0, 0.4834], ["Se", "2a", 0.3469, 0, 0.7519], ["S", "2a", 0.8492, 0, 0.7147], ["S", "4b", 0.3644, 0.2616, 0.2384]], "relaxed_in": "r²SCAN+rVV10", "starting_structure": "a calculated one from the Open Quantum Materials Database", "slab": {"atoms": 24, "thickness_A": 12.1, "surface_cell": {"a": 7.25, "b": 7.3, "gamma": 110.9}}}, "ground_state": {"method": "r²SCAN+rVV10", "program": "dft", "energy_above_hull_meV_per_atom": 31, "magnetic_order": "none"}, "notes_on_the_results": {"notes": ["More than 3.5 Å below the face, neighbouring atoms move 0.5 Å against each other as the slab relaxes, so it may no longer be a piece of this crystal. So its figures are unreliable, and none is given as a value."], "on_the_method": {"known_error": "None applies, since it gives no value."}}, "run_times": {"this_property": ["The learned potential PET-OMat, first guess at the structure, which DFT may not use (8 atoms): 9 s on 4 vCPUs (AMD EPYC).", "The learned potential PET-OMat, screening and relaxations of candidate slabs, 4 runs (at most 128 atoms): from 42 s (1 face) to 4.3 min (14 faces) on 16 vCPUs (AMD EPYC), summing to 8.0 min.", "r²SCAN+rVV10 single point, 14 runs: from 22 s (16 atoms, 84 k-points) to 4.6 min (64 atoms, 40 k-points, cell with vacuum) on 16 vCPUs (AMD EPYC), summing to 22 min.", "r²SCAN+rVV10 single point, 2 runs (8 atoms): 23 s (150 k-points) and 25 s (144 k-points) on 4 vCPUs (AMD EPYC).", "r²SCAN+rVV10 relaxation in a fixed cell, 4 runs (cell with vacuum): from 58 s (24 atoms, 16 k-points, 7 steps) to 2.7 min (64 atoms, 12 k-points, 6 steps) on 16 vCPUs (AMD EPYC), summing to 6.7 min.", "r²SCAN+rVV10 single point with band energies (64 atoms, 12 k-points, bands at 17 k-points, cell with vacuum): 2.4 min on 16 vCPUs (AMD EPYC).", "r²SCAN+rVV10 single point with band energies, 2 runs (8 atoms, bands at 1 k-point): 12 s (75 k-points) and 13 s (100 k-points) on 4 vCPUs (AMD EPYC).", "HSE06 single point with band energies, 2 runs (8 atoms, 75 k-points): 32 s (bands at 1 k-point) and 37 s (bands at 5 k-points) on 16 vCPUs (AMD EPYC).", "HSE06 single point, 2 runs: 54 s (8 atoms, 75 k-points) and 69 min (48 atoms, 6 k-points, cell with vacuum) on 16 vCPUs (AMD EPYC).", "Together these used 29 vCPU-hours.", "These runs were for 4 cuts of its faces together."]}}